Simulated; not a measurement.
{"formula": "Ca2LuRuO6", "space_group": "P2_1/c", "property": "magnetocrystalline anisotropy and orbital moments", "method": {"name": "r²SCAN with spin–orbit coupling, in the projected form, by second variation, without the spins' canting", "program": "dft", "known_error": "On insulators with first-row d³ or high-spin d⁵ ions in our tests, it missed the measured anisotropy by up to 0.35 meV per magnetic atom. On eight of those in the DFT code, second variation missed by up to 0.13 meV, which was half of that crystal's measured value, and gave the wrong sign for one with a tiny anisotropy. r²SCAN has no unique form for spins that can tilt. On 60 random magnets with small cells, in the DFT code but with older PAW data and coarser k-meshes, the spin–orbit part in its multicollinear form, which we trust less, differed from the projected form's by a median of 21%, and had the other sign for 6."}, "notes": ["With 4d and 5d ions we have set three insulators against measurements, whose sizes are uncertain by a factor of two or three. For SrRu₂O₆ and NaOsO₃ r²SCAN gave the measured easy axis, but a smaller size, by up to about five times, or fifteen with canting left out. For (NH₄)₂ReF₆, with rubidium standing in for its ammonium, it gave about twice the size that a powder's susceptibility suggests, and the other sign.", "The anisotropy is for 0 K, and includes the dipolar energy. We haven't tested the orbital moments against measurements.", "An element's sites are numbered as they come in the structure.", "The remaining notes are on the crystal's structure and ground state.", "r²SCAN can choose the wrong magnetic order, or give one to a crystal that really has none."], "caution": "Some of these results are doubtful; see the notes after them.", "values": {"anisotropy_constant_MJ_per_m3": 0.089, "anisotropy_energy_meV_per_magnetic_atom": 0.069, "easy_axis": "[1 0 0.45]", "hard_axis": "b", "direction_is_clear_of_the_known_error": false, "orbital_moments_μB": {"spins along [1 0 0.45]": {"Ru": -0.02, "O1": -0.001, "O2": 0.006, "O3": 0.007}, "spins along [2 0 −3]": {"Ru": -0.02, "O1": 0.006, "O2": 0.001, "O3": 0.004}}}, "structure": {"cell": {"a": 5.507, "b": 5.71, "c": 9.599, "beta": 124.59}, "sites": [["Ca", "4e", 0.2649, 0.056, 0.7494], ["Lu", "2a", 0, 0, 0], ["Ru", "2d", 0.5, 0, 0.5], ["O", "4e", 0.1609, 0.0386, 0.2651], ["O", "4e", 0.2659, 0.6888, 0.0523], ["O", "4e", 0.3746, 0.2156, 0.0578]], "relaxed_in": "r²SCAN", "starting_structure": "a calculated one from the Open Quantum Materials Database"}, "ground_state": {"method": "r²SCAN", "program": "dft", "energy_above_hull_meV_per_atom": 0, "magnetic_order": "antiferromagnetic"}, "notes_on_the_results": {"notes": ["These values belong to the calculated collinear order, which may well not be the real one, and another order would have others. With no atom moved, an order that alternates from cell to cell lies 1 meV per Ru lower than the order that the search found.", "In the calculated order, spins are parallel out to 5.51 Å, and opposed in all of the Ru–Ru pairs at 5.58 Å and in all at 5.61 Å. The real crystal's pattern can be another.", "Spin–orbit coupling is added to the collinear state by second variation. In r²SCAN the spin moments within atomic spheres are Ru ±1.59, O1 ±0.10, O2 ±0.12, O3 ±0.10 μB. Without spin–orbit coupling, and on a rough k-mesh, the gap is about 1.2 eV.", "The easiest direction comes out as [1 0 0.45]. Spins along [2 0 −3] cost 0.069 meV per magnetic atom more, and along b, the hardest, 0.225. The barrier between the first two is K = 0.089 MJ/m³. In our tests on insulators semilocal functionals have missed by as much as this K, so which direction is easiest is in some doubt.", "In meV per magnetic atom, the energy along [2 0 −3] less that along [1 0 0.45] is made of +0.072 from spin–orbit coupling in second variation and −0.003 from the dipolar fields between the atoms (without a sample's shape). Half the change in each element's spin–orbit energy is Ca +0.003, Lu −0.040, Ru +0.104, O +0.005. That splits what two elements cause together equally between them, and would add up to the first part if second order were exact.", "Orbital moments are means over a site's atoms, projected on orthogonalised (Löwdin) atomic orbitals, in second variation, and positive where parallel to the atom's spin.", "The dipolar part is summed over the spin density of the run without spin–orbit coupling. It leaves out each atom's field on itself, taking an atom to be all the points that lie nearest to it. With touching spheres as the atoms, it would be −0.002 meV per magnetic atom, in place of −0.003.", "In its projected form, r²SCAN sees the spin density only along the direction that is being tested, so a tilt of the spins away from that direction has no exchange field. Symmetry lets the spins cant when they lie along some of these directions. The projected form leaves out the energy of that canting, which can exceed the whole anisotropy, and reverse its sign. Second variation in the multicollinear form, which includes canting but can also give an ion a false anisotropy, above all one of spin ½, would make the whole energy along [2 0 −3] less that along [1 0 0.45] +0.069 meV per magnetic atom, in place of +0.069.", "The finest k-mesh has 256 points, with a smearing of 0.05 eV. The directions are compared by their free energies at that smearing. The PAW data and the cutoff, of 594 eV, are the defaults of the DFT code.", "The remaining notes are on the crystal's structure and ground state.", "Learned potentials relaxed some other structures of this formula and put them higher, and DFT didn't calculate them, so one may still be lower.", "Without a U, the gap in r²SCAN of a compound with moments on an open d shell can be several times too narrow.", "The ground state leaves out spin–orbit coupling, which is strong on Ru, and can change or remove the moments, and with them the order and any gap."]}, "run_times": {"this_property": ["r²SCAN single point (20 atoms, 32 k-points, spin-polarised): 59 s on 4 vCPUs (Intel Xeon).", "NumPy and SciPy, dipolar sum over the spin density: 25 s on 4 vCPUs (Intel Xeon).", "r²SCAN single point with force-theorem magnetic anisotropy, continued from the converged state, 3 runs (20 atoms, 32 k-points, spin-polarised): from 2.6 min to 10 min (256-point k-mesh for the non-self-consistent bands) on 4 vCPUs (Intel Xeon), summing to 21 min.", "Together these used 91 vCPU-minutes."]}}